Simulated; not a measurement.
{"property": "how strain changes a hop's barrier", "host": "bcc Ta", "formula": "Ta", "defect": "Pd on a site of Ta paired with a vacancy of Ta", "symbol": "Pd_Ta–v_Ta", "method": "Plane-wave PAW DFT, in a supercell of 128 sites with 4×4×4 k-points, Methfessel–Paxton smearing of 0.2 eV and the defect's own symmetry, at 0 K and without vibrations, dispersion or spin–orbit coupling. The starts are the lowest form and the highest saddle of the lowest path for long-range travel that a search with elastic bands had found in r²SCAN, without strain and with an older build. That path keeps the vacancy within 4.7 Å of the guest. PBEsol relaxed the atoms to 0.005 eV/Å without strain, and to 0.01 at each strain of the series. The saddle, to twice those forces, came from a minimum-mode search on 2×2×2 k-points that tested its curvature and order once but not its ends, and was mostly followed by relaxations across that mode and our own Newton steps along it. r²SCAN and RPBE each moved the atoms again, without strain. Each method has its own lattice and elastic constants, and its cutoff's middle is 390 eV in PBEsol, 450 eV in r²SCAN and 390 eV in RPBE. Each relaxed cell was searched for lower electronic states of that symmetry. A strained one starts from the unstrained structure and magnetic order, so another form may come lower under strain. Dipoles come from the stress less the perfect supercell's, averaged over the defect's own symmetry.", "known_error": "This kind missed its check against measurements. The main methods missed five measured migration volumes, all small and four of them in metals, by 93% of their mean size on average, and one in its sign. PBEsol came within 15% on average of ten activation volumes of diffusion in Cu, Ag, Au and Al, but those are mostly the vacancy's formation. Five interstitials' anisotropies at rest in bcc metals came within 4% on average, though four were measured only as one range. No compound or saddle's anisotropy was checked. The k-mesh suits the barrier and the migration volume, in which its error mostly cancels, but is coarse for each state's own relaxation volume and dipole. ", "definitions": "Strain and stress are positive in tension. The conventional cell's a lies along x and its b in the plane of x and y, and tensors are listed as xx, yy, zz, yz, xz and xy. The elastic dipole is minus the formation energy's slope in the strain, with the atoms' chemical potentials fixed. The relaxation volume is that energy's slope in the pressure, where 1 Å³ is 6.24 meV/GPa. It's the crystal's change of volume at a fixed number of sites. An atom's listed neighbours are only its nearest, and may leave out bonds that are over about a tenth longer. So these volumes and the series leave out the new site that a vacancy's atom may take elsewhere, which its formation volume and enthalpy would include. The barrier is the saddle's energy over the lowest form's, which needn't lie beside it, and leaves out the defect's formation. The migration dipole is the saddle's less the mean over the lowest form's orientations, and a positive migration volume means that pressure raises the barrier. Under biaxial strain the crystal is a film on the named plane with a free face, and under uniaxial stress a bar along the named direction with free sides, both by linear elasticity. Slopes are for the printed orientation under each equivalent plane or direction. The series takes at each sign the one that lowers the energy most, as if the defect could turn, and does so for the form and the saddle separately, so it gives the easiest copy of this hop, which needn't be enough for long-range travel. The barrier's slopes hold only while a strain splits the lowest form's orientations by less than kT.", "notes": [], "host_crystal": {"space_group": "Im-3m", "a_b_c_Å": {"PBEsol": [3.281, 3.281, 3.281], "r²SCAN": [3.304, 3.304, 3.304], "RPBE": [3.339, 3.339, 3.339]}, "volume_per_atom_Å3": {"PBEsol": 17.65, "r²SCAN": 18.04, "RPBE": 18.61}, "bulk_modulus_GPa": {"PBEsol": 206, "r²SCAN": 201, "RPBE": 186}, "elastic_constants_in_PBEsol_GPa": {"C11": 286, "C12": 166, "C44": 77}}, "lowest_form": {"structure_in_PBEsol": {"point_group_within_0.04_Å": "4mm", "in_words": "One Pd has 8 Ta at 2.82 to 2.84 Å, and lies on a site of Ta, which in the perfect crystal has 8 neighbours at a mean 2.84 Å. A site of Ta, which in the perfect crystal has 8 neighbours at a mean 2.84 Å, is empty, with 8 Ta at 2.68 to 2.71 Å from its middle.", "nearest_atoms_Å": ["Pd -1.67 0.00 0.00", "Ta 3.22 1.55 -1.55", "Ta 3.22 1.55 1.55", "Ta 3.22 -1.55 -1.55", "Ta 3.22 -1.55 1.55", "Ta 0.10 1.57 -1.57", "Ta 0.10 1.57 1.57", "Ta 0.10 -1.57 -1.57", "Ta 0.10 -1.57 1.57", "Ta -3.25 -1.65 -1.65", "Ta -3.25 -1.65 1.65", "Ta -3.25 1.65 -1.65", "Ta -3.25 1.65 1.65"]}, "Bader_charges_and_volumes_in_PBEsol": "Pd -1.30 e and 20.1 Å³", "elastic_dipole_eV": {"PBEsol": [-14.2, -15.3, -15.3, 0.0, 0.0, 0.0], "r²SCAN": [-14.6, -15.4, -15.4, 0.0, 0.0, 0.0], "RPBE": [-13.3, -14.0, -14.0, 0.0, 0.0, 0.0]}, "relaxation_volume_Å3": {"PBEsol": -11.6, "r²SCAN": -12.1, "RPBE": -11.8}}, "saddle": {"structure_in_PBEsol": {"point_group_within_0.04_Å": "-3m", "in_words": "One Pd lies between the sites, with 6 Ta at 2.76 Å. A site of Ta, which in the perfect crystal has 8 neighbours at a mean 2.84 Å, is empty, with 7 Ta at 2.67 to 2.84 Å from its middle. A second has the same distances.", "nearest_atoms_Å": ["Pd 0.00 0.00 0.00", "Ta -2.35 -2.35 -0.74", "Ta 2.35 -0.74 -2.35", "Ta 2.35 2.35 0.74", "Ta 0.74 -2.35 2.35", "Ta -0.74 2.35 -2.35", "Ta -2.35 0.74 2.35", "Ta -2.38 -2.38 2.38", "Ta 2.38 2.38 -2.38", "Ta 2.53 -0.78 0.78", "Ta -2.53 0.78 -0.78", "Ta -0.78 2.53 0.78", "Ta 0.78 0.78 2.53", "Ta 0.78 -2.53 -0.78", "Ta -0.78 -0.78 -2.53"]}, "Bader_charges_and_volumes_in_PBEsol": "Pd -1.01 e and 21.1 Å³", "elastic_dipole_eV": {"PBEsol": [-12.6, -12.6, -12.6, 0.9, 0.9, -0.9], "r²SCAN": [-12.9, -12.9, -12.9, 0.5, 0.5, -0.5], "RPBE": [-11.5, -11.5, -11.5, 0.7, 0.7, -0.7]}, "relaxation_volume_Å3": {"PBEsol": -9.8, "r²SCAN": -10.3, "RPBE": -9.9}}, "hop": {"largest_moves_between_its_ends": "Pd by (1.7, 1.7, -1.7) Å", "barrier_eV": {"PBEsol": 1.41, "r²SCAN": 1.5, "RPBE": 1.28}, "migration_dipole_eV": {"PBEsol": [2.3, 2.3, 2.3, 0.9, 0.9, -0.9], "r²SCAN": [2.3, 2.3, 2.3, 0.5, 0.5, -0.5], "RPBE": [2.3, 2.3, 2.3, 0.7, 0.7, -0.7]}, "migration_volume_Å3": {"PBEsol": 1.8, "r²SCAN": 1.8, "RPBE": 2.0}, "slopes_of_the_barrier": {"meV_per_%_of_biaxial_strain": {"(1 1 0), (1 0 -1), (0 1 -1)": {"PBEsol": -40, "r²SCAN": -33, "RPBE": -36}, "(1 -1 0), (1 0 1), (0 1 1)": {"PBEsol": -4, "r²SCAN": -11, "RPBE": -9}}, "meV_per_%_of_strain_under_uniaxial_stress": {"[1 0 0], [0 1 0], [0 0 1]": {"PBEsol": -6, "r²SCAN": -6, "RPBE": -6}}}, "classical_rates_with_an_assumed_prefactor_of_1e13_per_s": {"at_400_°C": {"log10_of_hops_per_s": {"PBEsol": 2.4, "r²SCAN": 1.8, "RPBE": 3.4}, "factor_at_1_GPa_of_pressure": {"PBEsol": 0.82, "r²SCAN": 0.82, "RPBE": 0.81}, "range_of_the_methods_in_decades": 1.6}}}, "agreement_of_the_methods": "Each of the defect's volumes and slopes has 3 methods. Of the 5 that aren't close to zero, they agree on every sign, and their range is a median 10% of the largest size.", "series_in_PBEsol": {"hydrostatic_pressure": {"volume_change_%": [-1.5, 0.0, 1.5], "pressure_GPa": [3.18, 0.0, -3.0], "lowest_form": {"mean_distance_from_Pd_to_its_8_nearest_Ta_Å": [2.812, 2.828, 2.844], "mean_distance_from_an_empty_site_of_Ta_to_its_neighbours_Å": [2.681, 2.698, 2.718]}, "saddle": {"mean_distance_from_Pd_to_its_6_nearest_Ta_Å": [2.744, 2.758, 2.774], "mean_distance_from_an_empty_site_of_Ta_to_its_neighbours_less_any_that_has_left_its_site_Å": [2.727, 2.745, 2.764]}, "barrier_eV": [1.446, 1.412, 1.377]}, "biaxial_strain_on_(1 1 0)_unless_another_is_named": {"strain_%": [-2.0, -1.0, 0.0, 1.0, 2.0], "stress_GPa": [-6.45, -3.11, 0.0, 2.81, 5.25], "volume_change_per_unit_strain": 0.96, "lowest_form": {"plane": ["(1 1 0)", "(1 1 0)", null, "(0 1 -1)", "(0 1 -1)"], "mean_distance_from_Pd_to_its_8_nearest_Ta_Å": [2.806, 2.817, 2.828, 2.838, 2.848], "mean_distance_from_an_empty_site_of_Ta_to_its_neighbours_Å": [2.671, 2.686, 2.698, 2.71, 2.722]}, "saddle": {"plane": ["(1 -1 0)", "(1 -1 0)", null, "(1 1 0)", "(1 1 0)"], "mean_distance_from_Pd_to_its_6_nearest_Ta_Å": [2.755, 2.757, 2.758, 2.778, 2.795], "mean_distance_from_an_empty_site_of_Ta_to_its_neighbours_less_any_that_has_left_its_site_Å": [2.731, 2.739, 2.745, 2.764, 2.781]}, "barrier_eV": [1.387, 1.409, 1.412, 1.366, 1.297]}, "uniaxial_stress_along_[1 0 0]_unless_another_is_named": {"strain_%": [-1.0, 0.0, 1.0], "stress_GPa": [-1.66, 0.0, 1.61], "volume_change_per_unit_strain": 0.26, "lowest_form": {"direction": ["[0 1 0]", null, "[1 0 0]"], "mean_distance_from_Pd_to_its_8_nearest_Ta_Å": [2.825, 2.828, 2.831], "mean_distance_from_an_empty_site_of_Ta_to_its_neighbours_Å": [2.695, 2.698, 2.703]}, "saddle": {"mean_distance_from_Pd_to_its_6_nearest_Ta_Å": [2.756, 2.758, 2.761], "mean_distance_from_an_empty_site_of_Ta_to_its_neighbours_less_any_that_has_left_its_site_Å": [2.742, 2.745, 2.749]}, "barrier_eV": [1.422, 1.412, 1.414]}}, "run_times": ["PBEsol relaxation and search for lower states of the perfect supercell, in the DFT code (128 atoms): 106 s on 32 vCPUs (AMD EPYC).", "PBEsol relaxation and search for lower states, in the DFT code (127 atoms): 648 s on 32 vCPUs (AMD EPYC).", "PBEsol relaxations and searches for lower states under strain of the perfect supercell, in the DFT code, 6 runs (128 atoms): 295 to 1,106 s each on 32 vCPUs (AMD EPYC, Intel Xeon).", "PBEsol relaxations and searches for lower states under strain, in the DFT code, 3 runs (127 atoms): 1,511 to 2,782 s each on 32 vCPUs (AMD EPYC, Intel Xeon).", "PBEsol saddle search, in the DFT code (127 atoms): 1,544 s on 32 vCPUs (AMD EPYC).", "PBEsol saddle search and search for lower states, in the DFT code (127 atoms): 466 s on 32 vCPUs (Intel Xeon).", "PBEsol saddle searches and searches for lower states under strain, in the DFT code, 3 runs (127 atoms): 1,397 to 3,173 s each on 32 vCPUs (AMD EPYC, Intel Xeon).", "r²SCAN relaxation and search for lower states of the perfect supercell, in the DFT code (128 atoms): 153 s on 32 vCPUs (AMD EPYC).", "r²SCAN relaxation and search for lower states, in the DFT code (127 atoms): 2,925 s on 32 vCPUs (Intel Xeon).", "r²SCAN saddle search and search for lower states, in the DFT code (127 atoms): 1,101 s on 32 vCPUs (AMD EPYC).", "RPBE relaxation and search for lower states of the perfect supercell, in the DFT code (128 atoms): 99 s on 32 vCPUs (AMD EPYC).", "RPBE relaxation and search for lower states, in the DFT code (127 atoms): 1,060 s on 32 vCPUs (AMD EPYC).", "RPBE saddle search and search for lower states, in the DFT code (127 atoms): 719 s on 32 vCPUs (AMD EPYC)."]}